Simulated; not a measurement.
{"formula": "VNi2Pd6", "space_group": "C2/m", "property": "electric field gradients and quadrupole couplings", "method": {"name": "r²SCAN", "program": "our DFT code", "known_error": "In our tests on 74 crystals, none a known magnet or with a U, 83 quadrupole couplings lay typically 10% from the measured ones, but small ones can be far off, and in four salts with nearly degenerate d orbitals Fe's Mössbauer splittings were mostly 1.6 to 3 times too large."}, "notes": ["The gradients are for atoms at rest. Vzz is the tensor's principal value of largest size. A coupling is the size of eQVzz/h, for the isotope's tabulated quadrupole moment Q (Stone, IAEA, INDC(NDS)-0833, 2021). A site's number counts its element's sites in the structure's order.", "The gradient at Ni is less sure than the known error says. In our repeats of gradients over 0.3 × 10²¹ V/m² that passed our other checks, our DFT code's and VASP's sizes differed by over a quarter at 17 of 48 sites of Ni and 12 of 44 of Ir, against 4% of all others.", "The gradients are those of the magnetic state, whose order, uneven filling of the orbitals or slight distortion can give a site a gradient or an asymmetry that the structure's symmetry forbids. Where it makes a site's atoms differ, the largest is given. An NQR line leaves out the hyperfine field of that order, which would split it.", "The remaining notes are on the crystal's structure and ground state.", "r²SCAN can give a metal moments that are too large, or that the real one lacks, and can choose the wrong order."], "caution": "Some of these results are doubtful; see the notes after them.", "structure": {"cell": {"a": 8.427, "b": 3.872, "c": 7.988, "beta": 107.15}, "sites": [["V", "2a", 0, 0, 0], ["Ni", "4i", 0.3364, 0, 0.7805], ["Pd", "4i", 0.0013, 0, 0.6795], ["Pd", "4i", 0.3318, 0, 0.4439], ["Pd", "4i", 0.3356, 0, 0.1041]], "relaxed_in": "r²SCAN", "starting_structure": "a calculated one from the Alexandria database"}, "values": {"sites": {"V": {"Vzz_1e21_V_per_m2": 1.74, "asymmetry": 0.22, "Vzz_axis": "at 47° to its shortest bond (to Pd)", "isotope": "51V", "quadrupole_coupling_size_MHz": 2.19, "highest_NQR_line_MHz": 0.466}, "Ni": {"Vzz_1e21_V_per_m2": 3.02, "asymmetry": 0.25, "isotope": "61Ni", "quadrupole_coupling_size_MHz": 11.8, "highest_NQR_line_MHz": 5.99}, "Pd1": {"Vzz_1e21_V_per_m2": 6.76, "asymmetry": 0.12, "isotope": "105Pd", "quadrupole_coupling_size_MHz": 108, "highest_NQR_line_MHz": 32.3}, "Pd2": {"Vzz_1e21_V_per_m2": 0.81, "asymmetry": 0.27, "isotope": "105Pd", "quadrupole_coupling_size_MHz": 12.9, "highest_NQR_line_MHz": 3.82}, "Pd3": {"Vzz_1e21_V_per_m2": 6.03, "asymmetry": 0.29, "isotope": "105Pd", "quadrupole_coupling_size_MHz": 96.2, "highest_NQR_line_MHz": 28.4}}}, "ground_state": {"method": "r²SCAN", "program": "our DFT code", "energy_above_hull_meV_per_atom": 55, "magnetic_order": "ferrimagnetic"}, "notes_on_the_results": {"notes": ["By Löwdin's projections, V's d orbitals hold 3.72 electrons, and dxy + dx²−y² − (dxz + dyz)/2 − dz² is +0.08, with z along the axis of Vzz. These counts move charge from anions to cations, so they compare only between sites with like neighbours, and to about 0.03 electron. A positive imbalance makes Vzz more positive, but uneven p orbitals, which aren't counted, often outweigh it.", "The gradient at Pd1, Pd2 and Pd3 is what is left of large parts that cancel. In our repeats of gradients over 0.3 × 10²¹ V/m² that passed our other checks, our DFT code's and VASP's sizes differed by over a quarter at 3 of 36 sites of Pd and 12 of 55 of Pt.", "At Ni, Pd1, Pd2 and Pd3, a coarser mesh of k-points may change the gradient by up to a quarter, or by 0.04 × 10²¹ V/m² where it is small."]}, "run_times": {"this_property": ["Our DFT code, r²SCAN single point with electric field gradients, 2 runs (9 atoms, spin-polarised): 6.5 min (1,600 k-points) and 13 min (3,456 k-points) on 16 vCPUs (Intel Xeon).", "Our DFT code, r²SCAN single point (9 atoms, 768 k-points, spin-polarised): 2.2 min on 16 vCPUs (Intel Xeon).", "Together these used 5.8 vCPU-hours."]}}